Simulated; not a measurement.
{"formula": "Sr2Ge3Si", "space_group": "Fmmm", "property": "electric field gradients and quadrupole couplings", "method": {"name": "r²SCAN", "program": "dft", "known_error": "In our tests on 74 crystals, 83 quadrupole couplings of various elements lay typically 10% from the measured ones, and within 25% four times in five, though small ones can be far off."}, "notes": ["The gradients are for atoms at rest. Vzz is the tensor's principal value of largest size. A coupling is the size of eQVzz/h, for the isotope's tabulated quadrupole moment Q (Stone, IAEA, INDC(NDS)-0833, 2021). A site's number counts its element's sites in the structure's order."], "caution": "Some of these results are doubtful; see the notes after them.", "values": {"sites": {"Sr1": {"Vzz_1e21_V_per_m2": 2.57, "asymmetry": 0.91, "isotope": "87Sr", "quadrupole_coupling_size_MHz": 18.9, "highest_NQR_line_MHz": 2.93}, "Sr2": {"Vzz_1e21_V_per_m2": -2.78, "asymmetry": 0.88, "isotope": "87Sr", "quadrupole_coupling_size_MHz": 20.5, "highest_NQR_line_MHz": 3.2}, "Ge1": {"Vzz_1e21_V_per_m2": 12.2, "asymmetry": 0.64, "Vzz_axis": "along b", "isotope": "73Ge", "quadrupole_coupling_size_MHz": 57.7, "highest_NQR_line_MHz": 9.3}, "Ge2": {"Vzz_1e21_V_per_m2": -7.22, "asymmetry": 0.49, "Vzz_axis": "along a", "isotope": "73Ge", "quadrupole_coupling_size_MHz": 34.2, "highest_NQR_line_MHz": 5.59}, "Si": {"Vzz_1e21_V_per_m2": 1.13, "asymmetry": 0.41}}}, "structure": {"cell": {"a": 9.147, "b": 9.334, "c": 14.228}, "sites": [["Sr", "8f", 0.25, 0.25, 0.25], ["Sr", "8g", 0.2446, 0, 0], ["Ge", "8i", 0, 0, 0.1652], ["Ge", "16m", 0, 0.2329, 0.4114], ["Si", "8i", 0, 0, 0.3352]], "relaxed_in": "r²SCAN", "starting_structure": "a calculated one from the Alexandria database"}, "ground_state": {"method": "r²SCAN", "program": "dft", "energy_above_hull_meV_per_atom": 85, "magnetic_order": "none"}, "notes_on_the_results": {"notes": ["By Löwdin's projections, Ge1's p orbital along the axis of Vzz holds 0.79 electrons, and the two across it 1.01 each on average; Ge2's p orbital along the axis of Vzz holds 1.10 electrons, and the two across it 0.86 each on average. These counts move charge from anions to cations, so they compare only between sites with like neighbours, and to about 0.03 electron. In our tests such counts followed large changes of a gradient, but not always those of about 10%.", "At Sr1, Sr2 and Si, a coarser mesh of k-points may change the gradient by up to a quarter, or by 0.04 × 10²¹ V/m² where it is small.", "Where the asymmetry is near 1, Vzz's sign and axis say little."]}, "run_times": {"this_property": ["r²SCAN single point with electric field gradients, 2 runs (12 atoms): 9 s (288 k-points) and 15 s (600 k-points) on 16 vCPUs (AMD EPYC).", "r²SCAN single point (12 atoms, 288 k-points): 14 s on 16 vCPUs (AMD EPYC).", "Together these used 10 vCPU-minutes."]}}